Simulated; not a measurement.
{"formula": "WMnAl2", "space_group": "P4mm", "property": "Bader charges", "method": {"name": "r²SCAN, with Bader's analysis of the density", "program": "our DFT code", "known_error": "In our tests on over 100 crystals, our DFT code's and VASP's mean charges of an element differed by 0.01 e in the median, and by about 0.3 e at most, in perchlorates, where our DFT code's match a calculation with all the electrons."}, "notes": ["Sites are numbered by element in the order of the structure's list, and are given only where an element's atoms differ by 0.05 e or more.", "A Bader charge is not an oxidation state: in a salt it's usually smaller, and in an alloy it also counts how the atoms share the space.", "Our own script averages the atoms' charges, and gives any maximum of the density on a bond between two like atoms of a non-metal or metalloid to those atoms.", "Electrons between the atoms, as in an electride, count as an atom's unless the density has a maximum there.", "The values leave out spin–orbit coupling."], "values": {"mean_charges_e": {"W": -1.29, "Mn": -1.13, "Al": 1.21}, "charges_of_unlike_sites_e": {"Al1": 1.15, "Al2": 1.26}, "mean_basin_volumes_Å3": {"W": 21.1, "Mn": 15.7, "Al": 8.8}}, "structure": {"cell": {"a": 3.014, "c": 5.985}, "sites": [["W", "1a", 0, 0, 0], ["Mn", "1b", 0.5, 0.5, 0.2394], ["Al", "1a", 0, 0, 0.4595], ["Al", "1b", 0.5, 0.5, 0.7324]], "relaxed_in": "r²SCAN", "starting_structure": "a calculated one from the Alexandria database"}, "ground_state": {"method": "r²SCAN", "program": "our DFT code", "energy_above_hull_meV_per_atom": 142, "magnetic_order": "none"}, "run_times": {"this_property": ["Our DFT code, r²SCAN single point with Bader charges (4 atoms, 3,872 k-points): 27 s on 4 vCPUs (AMD EPYC)."]}}